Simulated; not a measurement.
{"formula": "Sr3Pd2Al", "space_group": "P2_1/c", "property": "orbital make-up of the electronic states", "method": {"name": "r²SCAN, with Löwdin's projections of the states", "program": "our DFT code", "known_error": "In our tests on 61 crystals, our DFT code and VASP agreed within 0.05 eV on a centre and 1 point on a share nine times in ten, but another choice of orbitals often changes a share by 10 to 60% of itself, and typically moves a centre by 0.1 eV, or by 0.3 for an early metal's d and 0.7 for a metal's p."}, "notes": ["Our DFT code projects the states on free atoms' orbitals, made orthogonal by Löwdin's method, and our own script averages over energy, so counts and shares are approximate.", "A shell's centre is the mean energy of the middle 80% of its filled states, over all its element's atoms, and its marks are the means around their 10% and 90% points. Its count includes its share of the bonds, so a formally empty shell has one too.", "Energies are from the Fermi level, and states are counted down to −12 eV, or −17 for Al 3p. A shell may have gaps between its marks, so its centre is a mean and needn't be a level. Weight in a distant band can pull a mark far out, and the centre too.", "Densities of states are of both spins, and are converged to about 5%, except beside narrow peaks and in dips. Those at the Fermi level are averaged over about 0.1 eV, so beside a steep edge they take in its tail.", "The rest of the states lies in shells that aren't named, such as most elements' outer s, or in no orbital, as between the atoms. Most metals' empty p shells aren't projected on, so their neighbours' counts and shares take in part of that weight.", "The empty d shell of Sr is projected on for the shares, and not for the counts.", "The d shell of Sr is wide enough to take in part of the neighbours' states, so its weight at the Fermi level can be too high."], "structure": {"cell": {"a": 9.626, "b": 7.595, "c": 10.41, "beta": 114.95}, "sites": [["Sr", "4e", 0.0777, 0.1596, 0.4096], ["Sr", "4e", 0.2669, 0.5316, 0.6847], ["Sr", "4e", 0.3301, 0.0185, 0.82], ["Pd", "4e", 0.1301, 0.7383, 0.9143], ["Pd", "4e", 0.4306, 0.2029, 0.5843], ["Al", "4e", 0.398, 0.6254, 0.0358]], "relaxed_in": "r²SCAN", "starting_structure": "a calculated one from the Alexandria database"}, "values": {"filled_shells": {"Pd 4d": {"electrons_per_atom": 9.6, "centre_eV": -3.06, "lower_mark_eV": -3.7, "upper_mark_eV": -2.6}, "Al 3p": {"electrons_per_atom": 2.5, "centre_eV": -2.32, "lower_mark_eV": -4.2, "upper_mark_eV": -0.2}}, "states_at_the_fermi_level_per_eV_per_atom": 0.61, "mean_states_per_eV_per_atom_in_ranges_from_the_fermi_level": {"−1.5 to 0 eV": 0.43, "−0.3 to 0 eV": 0.55, "0 to 0.3 eV": 0.61, "0 to 1.5 eV": 0.71}, "shares_at_the_fermi_level_percent": {"Sr 4d": 43, "Al 3p": 25, "Pd 4d": 8, "the rest": 24}, "states_at_the_fermi_level_per_eV_per_atom_of_its_element": {"Sr 4d": 0.52, "Pd 4d": 0.15, "Al 3p": 0.91}}, "ground_state": {"method": "r²SCAN", "program": "our DFT code", "energy_above_hull_meV_per_atom": 70, "magnetic_order": "none"}, "notes_on_the_results": {"notes": ["Within 1.5 eV of the Fermi level the density of states, per eV and atom and averaged over about 0.1 eV, is highest (0.95) at +0.80 eV. Within 1.5 eV of the Fermi level it is lowest (0.29) at −1.45 eV."]}, "run_times": {"this_property": ["Our DFT code, r²SCAN single point with density of states, 2 runs (24 atoms, 80 k-points, 504-point k-mesh for the density of states): 4.5 to 5.4 min each on 16 vCPUs (Intel Xeon).", "Of these, the runs added for the analysis of the shells (methods run: r²SCAN) used 86 vCPU-minutes.", "Of these, the runs added for the analysis of the Fermi level (methods run: r²SCAN) used 72 vCPU-minutes.", "A calculation may also rest on runs that weren't added for it."]}}